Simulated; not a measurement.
{"formula": "NiC2O4", "space_group": "P2_1/c", "property": "phonon spectrum", "method": {"name": "harmonic phonons by finite displacements in r²SCAN+U", "program": "The DFT code for the forces and phonopy 4.13 for the interpolation, with our own scripts for the force constants and sums", "known_error": "In our tests of r²SCAN on magnetic insulators, mostly with a U, the highest optical frequency at Γ, without any longitudinal shift, was typically 1% from the measured one and at worst 35% (17 crystals), and the entropy, which lacks the spins' part, up to 22% too low (4)."}, "notes": ["The force constants are from frozen waves at 12 distinct wavevectors, on a superlattice that is at least 10 Å across.", "The LO–TO splitting is from Born charges and ε∞ found by perturbation theory with PBEsol+U, on the crystal as relaxed in PBEsol+U, with a U of 6.2 eV on Ni, so the longitudinal modes and the highest frequency are less sure than the rest.", "The optical frequencies at Γ are without the shift of the longitudinal modes.", "The sums over the modes are given whether or not the crystal survives to each temperature, and leave out anharmonicity, thermal expansion and the spins' part.", "An instability between the calculated wavevectors could be missed, as could a weak one to a uniform strain.", "The Debye temperature is that of a Debye spectrum with the same mean frequency, and can lie far from the usual one, which rests on the sound waves.", "The dispersion's lines are in the reciprocal axes of the conventional cell, and run from Γ up to the wave that doubles the primitive cell. A point with * is interpolated, which is least sure for the lowest branches, and can make a real mode imaginary. At ζ = 0 the longitudinal modes have their shift for that direction.", "Wavevectors q are in the reciprocal axes of the conventional cell.", "The remaining notes are on the crystal's structure and ground state.", "In our tests on oxides of divalent Mn or Ni, the gap in r²SCAN with a U was mostly too narrow, by up to 1.8 eV.", "r²SCAN+U can choose the wrong magnetic order, or give one to a crystal that really has none."], "values": {"has_imaginary_modes": false, "highest_frequency_cm-1": 1750, "optical_frequencies_at_gamma_cm-1": [112, 155, 156, 161, 210, 235, 241, 245, 252, 256, 265, 283, 286, 318, 319, 367, 372, 473, 488, 530, 539, 541, 589, 627, 632, 807, 814, 817, 818, 927, 929, 1340, 1344, 1468, 1491, 1616, 1623, 1626, 1643], "highest_longitudinal_frequency_at_gamma_cm-1": 1750, "frequencies_at_zone_boundary_cm-1": {"q = (0, 1/2, 1/2)": [92, 92, 110, 110, 165, 165, 191, 191, 204, 204, 256, 256, 256, 256, 276, 276, 320, 320, 369, 369, 482, 482, 550, 550, 572, 572, 630, 630, 808, 808, 823, 823, 927, 927, 1348, 1348, 1481, 1481, 1612, 1612, 1643, 1643], "q = (0, 1/2, 0)": [103, 103, 120, 120, 140, 140, 171, 171, 240, 240, 249, 249, 258, 258, 281, 281, 323, 323, 369, 369, 481, 481, 544, 544, 572, 572, 631, 631, 808, 808, 825, 825, 928, 928, 1355, 1355, 1478, 1478, 1613, 1613, 1641, 1641], "q = (1/2, 0, 1/2)": [105, 105, 128, 128, 173, 173, 196, 196, 212, 212, 254, 254, 260, 260, 281, 281, 319, 319, 388, 388, 477, 477, 541, 541, 572, 572, 645, 645, 806, 806, 814, 814, 928, 928, 1336, 1336, 1479, 1479, 1624, 1624, 1704, 1704], "q = (0, 0, 1/2)": [106, 106, 125, 125, 135, 135, 206, 206, 221, 221, 247, 247, 262, 262, 275, 275, 322, 322, 372, 372, 482, 482, 543, 543, 575, 575, 630, 630, 809, 809, 823, 823, 929, 929, 1351, 1351, 1480, 1480, 1624, 1624, 1630, 1630], "q = (1/2, 0, 0)": [109, 109, 124, 136, 145, 145, 199, 211, 241, 243, 246, 252, 270, 273, 290, 292, 297, 303, 383, 398, 474, 484, 530, 545, 562, 573, 642, 646, 806, 807, 807, 814, 927, 932, 1334, 1341, 1470, 1490, 1613, 1636, 1639, 1742], "q = (1/2, 1/2, 0)": [110, 110, 138, 138, 177, 177, 209, 209, 214, 214, 244, 244, 261, 261, 278, 278, 306, 306, 391, 391, 480, 480, 544, 544, 570, 570, 646, 646, 808, 808, 813, 813, 927, 927, 1342, 1342, 1475, 1475, 1623, 1623, 1679, 1679], "q = (1/2, 1/2, 1/2)": [117, 117, 136, 136, 151, 151, 202, 202, 222, 222, 254, 254, 261, 261, 292, 292, 296, 296, 391, 391, 484, 484, 545, 545, 567, 567, 644, 644, 808, 808, 811, 811, 928, 928, 1341, 1341, 1478, 1478, 1651, 1651, 1655, 1655]}, "dispersion_cm-1": {"(ζ, 0, 0)": {"ζ = 0": [0, 0, 0, 112, 155, 156, 174, 210, 235, 241, 245, 254, 256, 265, 283, 289, 318, 319, 367, 407, 473, 503, 531, 539, 541, 589, 627, 632, 807, 814, 817, 818, 927, 929, 1340, 1350, 1468, 1491, 1623, 1626, 1643, 1731], "ζ = 1/4*": [61, 66, 128, 144, 150, 164, 185, 195, 204, 231, 248, 255, 263, 273, 274, 284, 314, 344, 380, 389, 478, 486, 530, 541, 554, 582, 635, 639, 807, 812, 812, 814, 928, 930, 1337, 1345, 1469, 1490, 1615, 1631, 1644, 1737], "ζ = 1/2": [109, 109, 124, 136, 145, 145, 199, 211, 241, 243, 246, 252, 270, 273, 290, 292, 297, 303, 383, 398, 474, 484, 530, 545, 562, 573, 642, 646, 806, 807, 807, 814, 927, 932, 1334, 1341, 1470, 1490, 1613, 1636, 1639, 1742]}, "(0, ζ, 0)": {"ζ = 0": [0, 0, 0, 112, 155, 161, 173, 210, 240, 241, 245, 253, 259, 265, 286, 298, 318, 319, 369, 372, 475, 488, 530, 541, 565, 589, 627, 632, 807, 814, 818, 831, 927, 929, 1344, 1362, 1468, 1491, 1616, 1623, 1626, 1643], "ζ = 1/4": [54, 72, 73, 126, 141, 160, 169, 197, 235, 240, 252, 254, 259, 260, 284, 288, 320, 321, 369, 371, 476, 486, 534, 547, 562, 585, 628, 632, 807, 811, 820, 831, 927, 929, 1347, 1363, 1471, 1487, 1614, 1616, 1635, 1643], "ζ = 1/2": [103, 103, 120, 120, 140, 140, 171, 171, 240, 240, 249, 249, 258, 258, 281, 281, 323, 323, 369, 369, 481, 481, 544, 544, 572, 572, 631, 631, 808, 808, 825, 825, 928, 928, 1355, 1355, 1478, 1478, 1613, 1613, 1641, 1641]}, "(0, 0, ζ)": {"ζ = 0": [0, 0, 0, 112, 155, 156, 188, 214, 235, 241, 245, 256, 263, 265, 283, 289, 318, 319, 367, 379, 473, 488, 539, 541, 571, 589, 627, 632, 807, 814, 817, 828, 927, 929, 1340, 1360, 1468, 1491, 1616, 1623, 1626, 1643], "ζ = 1/4*": [58, 70, 80, 133, 141, 152, 187, 215, 227, 237, 246, 257, 260, 262, 276, 284, 320, 321, 367, 378, 477, 486, 540, 544, 570, 585, 627, 632, 808, 811, 820, 826, 928, 929, 1343, 1358, 1472, 1487, 1620, 1623, 1626, 1639], "ζ = 1/2": [106, 106, 125, 125, 135, 135, 206, 206, 221, 221, 247, 247, 262, 262, 275, 275, 322, 322, 372, 372, 482, 482, 543, 543, 575, 575, 630, 630, 809, 809, 823, 823, 929, 929, 1351, 1351, 1480, 1480, 1624, 1624, 1630, 1630]}}, "density_of_states": {"bin_width_cm-1": 100, "percent_of_modes": [3, 15, 21, 9, 5, 10, 5, 0, 10, 5, 0, 0, 0, 5, 5, 0, 9, 1]}, "mean_frequency_cm-1": 628, "mean_frequency_by_element_cm-1": {"Ni": 209, "C": 986, "O": 553}, "debye_temperature_of_the_mean_frequency_K": 1204, "widest_gap_cm-1": 402, "branch_groups": [{"branches": 18, "range_cm-1": [0, 348], "kinetic_energy_percent": {"O": 61, "Ni": 28, "C": 11}}, {"branches": 2, "range_cm-1": [367, 407], "kinetic_energy_percent": {"O": 51, "Ni": 39, "C": 10}}, {"branches": 2, "range_cm-1": [473, 504], "kinetic_energy_percent": {"O": 91}}, {"branches": 4, "range_cm-1": [530, 593], "kinetic_energy_percent": {"O": 61, "C": 38}}, {"branches": 2, "range_cm-1": [627, 647], "kinetic_energy_percent": {"O": 84, "C": 15}}, {"branches": 4, "range_cm-1": [805, 831], "kinetic_energy_percent": {"C": 54, "O": 45}}, {"branches": 2, "range_cm-1": [925, 932], "kinetic_energy_percent": {"O": 78, "C": 21}}, {"branches": 2, "range_cm-1": [1334, 1363], "kinetic_energy_percent": {"O": 53, "C": 47}}, {"branches": 2, "range_cm-1": [1468, 1491], "kinetic_energy_percent": {"C": 70, "O": 30}}, {"branches": 4, "range_cm-1": [1612, 1750], "kinetic_energy_percent": {"C": 73, "O": 27}}], "zero_point_energy_meV_per_atom": 116.7, "vibrational_free_energy_meV_per_atom": {"50 K": 117, "100 K": 116, "200 K": 110, "298 K": 98, "600 K": 34, "1000 K": -98}, "vibrational_entropy_J_per_K_mol_atoms": {"50 K": 0.6, "100 K": 3.0, "200 K": 8.8, "298 K": 14.0, "600 K": 26.1, "1000 K": 37.0}, "isochoric_heat_capacity_J_per_K_mol_atoms": {"50 K": 1.7, "100 K": 5.6, "200 K": 11.2, "298 K": 14.5, "600 K": 19.9, "1000 K": 22.6}, "isochoric_specific_heat_at_298_K_J_per_g_K": 0.693, "mean_on_site_force_constant_N_per_m": {"Ni": 198, "C": 891, "O": 448}, "rms_displacement_along_one_axis_at_298_K_Å": {"Ni": 0.081, "C": 0.076, "O": 0.088}, "rms_displacement_along_one_axis_at_0_K_Å": {"Ni": 0.042, "C": 0.051, "O": 0.057}, "rms_displacement_by_axis_at_298_K_Å": {"Ni": {"a": 0.062, "b": 0.087, "c": 0.086}, "C": {"a": 0.066, "b": 0.081, "c": 0.08}, "O": {"a": 0.07, "b": 0.094, "c": 0.095}}}, "structure": {"cell": {"a": 5.306, "b": 4.984, "c": 6.007, "beta": 119.98}, "sites": [["Ni", "2a", 0, 0, 0], ["C", "4e", 0.4547, 0.122, 0.91], ["O", "4e", 0.197, 0.2074, 0.8194], ["O", "4e", 0.3572, 0.7195, 0.6331]], "relaxed_in": "r²SCAN+U (U = 2.4 eV on Ni)", "starting_structure": "a calculated one from the Materials Project"}, "ground_state": {"method": "r²SCAN+U", "program": "dft", "energy_above_hull_meV_per_atom": 88, "magnetic_order": "antiferromagnetic"}, "notes_on_the_results": {"notes": ["The zone's boundary is listed only where a wave doubles the cell. The softest mode there has 59% of its kinetic energy on Ni, 29% on O and 12% on C. Ni moves furthest.", "The forces are those of its calculated antiferromagnetic order at 0 K."]}, "run_times": {"this_property": ["r²SCAN+U single point, 105 runs (spin-polarised): from 12 s (28 atoms, 48 k-points) to 39 s (56 atoms, 24 k-points) on 16 vCPUs (AMD EPYC), summing to 46 min.", "r²SCAN+U single point, 44 runs (112 atoms, 12 k-points, spin-polarised): 37 to 81 s each on 16 vCPUs, summing to 40 min.", "PBEsol+U single point (28 atoms, 36 k-points, spin-polarised): 13 s on 4 vCPUs (AMD EPYC).", "PBEsol+U single point (28 atoms, 150 k-points, spin-polarised): 15 s on 16 vCPUs (AMD EPYC).", "PBEsol+U relaxation (28 atoms, 36 k-points, spin-polarised, 7 steps): 16 s on 16 vCPUs (AMD EPYC).", "PBEsol+U single point with band energies, 3 runs (28 atoms, 150 k-points, spin-polarised): from 17 s (bands at 17 k-points) to 24 s (bands at 94 k-points) on 16 vCPUs (AMD EPYC), summing to 59 s.", "PBEsol+U DFPT permittivity and Born charges with their ground state (28 atoms, 36 k-points, spin-polarised): 16 min on 4 vCPUs (Intel Xeon Platinum 8259CL).", "phonopy, phonon spectrum and thermal properties from given force constants (14 atoms): 14 s on 4 vCPUs (Intel Xeon).", "phonopy, phonon density of states from given force constants (14 atoms): 6 s on 4 vCPUs (Intel Xeon).", "phonopy, phonon dispersion from given force constants (14 atoms): 2 s on 4 vCPUs (Intel Xeon).", "Together these used 25 vCPU-hours."]}}